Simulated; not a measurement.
{"material": "amorphous In₇₀Sn₁₈W₁₂ oxide", "nominal_atomic_percent": {"In": 25.27, "O": 63.9, "Sn": 6.5, "W": 4.33}, "how_its_cells_were_made": "The learned potential PET-MAD-S 1.6 cooled 6 melts of about 102 atoms (starting temperature 3000 to 3400 K) at 69 to 200 K/ps, with its pressure corrected to DFT's, to 45% of their starting temperature, and then to 300 K in a few ps. VASP, in r²SCAN+rVV10 without spin, then relaxed each glass's atoms and volume at 0 K. Springs kept the hot anions from pairing. So fast a quench leaves more disorder than a real glass has, and the composition may really crystallise or unmix.", "cell": "Number 2 of 6. One cell's values scatter about the glass's.", "atoms_in_the_cell": {"In": 26, "O": 66, "Sn": 6, "W": 5}, "structure": {"method": "A learned potential's quench, last relaxed in r²SCAN+rVV10 by our DFT code.", "cubic_cell_side_angstrom": 11.084, "positions_angstrom": {"In": [[2.01, 9.95, 3.03], [7.48, 7.77, 9.8], [0.59, 4.84, 2.04], [3.41, 4.34, 6.6], [4.29, 0.64, 0.56], [6.51, 9.12, 1.55], [4.34, 6.08, 10.01], [9.96, 10.3, 10.49], [0.78, 2.87, 5.45], [1.18, 1.56, 0.48], [0.33, 10.38, 5.91], [9.48, 4.73, 5.24], [2.39, 9.25, 10.9], [4.49, 2.95, 9.31], [1.24, 4.2, 9.05], [6.13, 5.25, 4.5], [6.98, 0.31, 10.0], [3.89, 6.95, 2.17], [4.65, 10.09, 8.08], [9.07, 9.8, 3.62], [6.3, 0.84, 3.2], [6.04, 3.44, 1.06], [5.51, 7.3, 7.11], [3.44, 3.55, 2.81], [7.7, 6.21, 2.0], [1.69, 0.94, 8.6]], "O": [[0.73, 6.15, 8.35], [8.29, 5.67, 6.74], [8.94, 3.56, 9.29], [2.98, 11.07, 7.26], [0.29, 2.37, 9.53], [3.3, 4.64, 8.74], [8.76, 6.12, 9.58], [7.56, 4.71, 0.47], [5.78, 1.92, 10.59], [6.8, 3.34, 5.5], [8.96, 0.8, 9.62], [1.65, 3.02, 1.89], [4.43, 2.4, 7.08], [4.64, 8.97, 6.19], [1.24, 8.58, 1.44], [8.06, 5.28, 3.8], [3.11, 3.04, 4.83], [1.55, 8.68, 9.02], [4.38, 9.07, 2.15], [2.7, 8.08, 3.91], [10.97, 0.47, 7.53], [8.48, 0.64, 3.44], [10.32, 1.24, 1.43], [6.48, 7.3, 0.63], [3.66, 10.77, 4.17], [10.06, 2.63, 4.12], [0.11, 6.84, 2.86], [10.45, 8.17, 10.72], [10.23, 3.38, 6.75], [6.02, 0.6, 8.12], [1.16, 8.48, 6.38], [4.07, 10.21, 10.13], [2.49, 5.53, 2.92], [5.46, 7.15, 3.63], [3.57, 7.28, 8.19], [1.46, 0.95, 5.14], [2.43, 0.03, 1.35], [5.09, 5.49, 6.21], [7.2, 7.72, 5.76], [7.93, 9.61, 10.68], [10.0, 9.84, 1.55], [5.61, 1.02, 5.32], [3.3, 7.26, 0.19], [0.4, 4.79, 10.92], [8.63, 8.11, 2.48], [0.14, 9.84, 3.93], [9.32, 9.46, 5.71], [8.16, 1.57, 6.98], [6.4, 3.35, 8.17], [6.13, 6.11, 8.88], [1.81, 3.02, 7.31], [2.91, 1.8, 10.17], [9.0, 8.15, 8.05], [4.51, 4.29, 11.04], [6.13, 8.73, 8.54], [9.79, 3.78, 1.7], [10.24, 6.84, 5.51], [0.86, 10.88, 10.31], [6.29, 0.02, 1.12], [4.73, 1.97, 2.23], [6.59, 9.84, 3.63], [9.65, 6.33, 1.11], [5.23, 4.68, 2.67], [7.51, 2.52, 2.29], [2.25, 6.12, 6.15], [0.41, 4.72, 4.4]], "Sn": [[9.78, 2.01, 8.21], [3.47, 1.11, 5.6], [9.47, 4.77, 10.9], [7.67, 4.88, 8.42], [4.78, 9.01, 4.22], [1.34, 6.64, 4.46]], "W": [[8.88, 7.78, 6.35], [9.31, 2.17, 2.57], [1.79, 7.45, 7.75], [6.45, 2.06, 6.71], [10.49, 8.06, 1.42]]}}, "density": {"method": "The volume that VASP's r²SCAN+rVV10 gave after the learned potential's quench.", "known_error": "It was 4% from the measured density (root mean square) in 45 oxide glasses and dense films.", "g_per_cm3": 6.92}, "thermal_conductivity": {"method": "Calculated by the harmonic theory of Allen and Feldman, in r²SCAN+rVV10 without spin, by our plane-wave PAW DFT code. That relaxed the cell's atoms again at its volume, to 0.003 eV/Å, and found its force constants by perturbation theory, at 500 eV and Γ. They were interpolated to 4×4×4 wavevectors, with the long-ranged forces of the Born charges. A mode's diffusivity sums its couplings to the others by the heat flux, and we gave that sum's delta function a Gaussian's standard deviation of 0.99 meV, which is four spacings of the lower half of the modes. The modes have Bose–Einstein statistics, and the structure is frozen at every temperature. Anharmonicity, the long free paths of sound waves, any electrons' heat and a film's interfaces are left out.", "known_error": "It usually reads low, and it failed its check on films. For about 55 bulk oxide glasses at room temperature, it gave a median 0.8 of the measured value, and 0.65 to 1.1 for eight in ten. About a quarter of those were measured as diffusivities, which we multiplied by our own heat capacities. For 19 oxide and nitride films the median was 0.8 too, but that range was 0.5 to 1.6, and it predicted the changes between one laboratory's films no better than assuming none. In–Zn and In–Ga–Zn oxides read 0.45 to 0.75, and no oxide of Hf or Zr could be checked. Other temperatures are nearly unchecked, and the cold values can be much lower still, as Si₃N₄'s was at 100 K.", "at_300_k_w_per_m_k": 0.763, "along_x_y_and_z_at_300_k_w_per_m_k": [0.768, 0.786, 0.735], "by_temperature_w_per_m_k": {"100 K": 0.43, "150 K": 0.564, "200 K": 0.656, "250 K": 0.719, "300 K": 0.763, "400 K": 0.817, "500 K": 0.846, "600 K": 0.864}}, "dielectric_response": {"method": "Perturbation theory in r²SCAN+rVV10 by our DFT code, on a shifted 2×2×2 mesh, with the ions' part from the harmonic modes at Γ. One soft mode can dominate that part in a cell.", "known_error": "These weren't themselves checked against measurements. In 356 oxide cells both constants were a median 2% above those of a method in VASP, whose static constant erred by about 25% against measured oxides. That one was 1.6 to 1.8 times too high for five of nine films with much La or Zr, and only 0.4 to 0.6 of the four highest measured constants, those of Nb₂O₅, SrTa₂O₆, LaLuO₃ and a bismuth borate.", "electronic_dielectric_constant": 4.4, "static_dielectric_constant": 17.0, "mean_born_charges_e": {"In": 3.38, "O": -2.15, "Sn": 4.29, "W": 5.7}}, "notes_on_the_results": {"remarks": ["1 of the 6 melts showed Bragg peaks at first, and ended amorphous only when cooled again, faster."]}, "run_times": ["r²SCAN+rVV10 relaxation, perturbation theory with a field and Allen–Feldman sums in our DFT code (103 atoms): 641 s on 16 vCPUs (AMD EPYC)."]}